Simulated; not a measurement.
{"material": "amorphous SiO₂/largely crystalline HfO₂ with an oxide layer of 50% Tb and 50% W", "family": "dipole layers between amorphous silica and largely crystalline hafnia", "design": {"dopant": "W", "codopant": "Tb", "share": 50}, "added_cations_1e14_per_cm2": {"Tb": 3.63, "W": 3.63}, "method": "Learned potentials made this structure. NEP89 quenched the two films, and PET-MAD relaxed them, and then, with every mass set to 25 u, melted the middle of the stack at 5000 K, held it at 3200 K for 4.5 ps, cooled it to 1400 K in 9 ps and then to 100 K, and relaxed it. r²SCAN in our DFT code at 500 eV (PAW, Γ point, dipole correction) then relaxed it for up to 12 steps, towards 0.12 eV/Å. Atoms tagged 0 stayed where the potentials put them, and those tagged 2 moved as one body. The undoped stacks' and crystalline oxides' values were calculated beforehand in our DFT code, with the same PAW files. A threshold shift is the vacuum step of a blank, which is the same stack with a layer of HfO₂, less this stack's. The learned potential is poor for open 4f shells, so it melted Y in place of Tb, and only the DFT relaxation tells the two apart. There Tb is trivalent, with its 4f electrons held in the core, so their levels are left out of the gap.", "check_against_measurements": "This method missed its check: for six elements, differences between mean shifts were 0.32 V off, where 0.25 was allowed and predicting no change gives 0.44. That supports a large change's direction, and not its size. The other quantities are unchecked. No measured shift was compared for Tb. No measured shift was compared for W.", "limits": "There is no silicon channel, gate metal or fixed charge, and the layer was put at the interface by hand. The potentials have no explicit long-range electrostatics. PET-MAD's energies favour large dipoles more than r²SCAN's do, so it probably exaggerates differences between layers. The slab's free faces can set its gap. The melt's height is fixed by an assumed volume for each oxide, which the added thickness mostly repeats.", "note": "This is one small glass. Its step scatters from glass to glass by 0.6 to 1.2 V, depending on the layer, so only the mean of many is a prediction. A state's shares are as our DFT code divides it among the atoms, and another division would give other shares.", "caution": "Some of these results are doubtful; see the notes after them.", "zero_of_the_shifts": "The blank only adds HfO₂ to HfO₂, which should shift nothing, yet its vacuum step lies 0.26 ± 0.05 V from that of the stack with no layer, for an unknown cause. So the zero of these shifts is unsure by about that much, and those from the blank were mostly more negative than the measured ones. This layer's mean shift is negative from the blank and positive from the stack with no layer, so the calculation doesn't show which way it moves a threshold.", "threshold_shift_of_all_cells_V": {"mean": -0.208, "standard_error": 0.063, "cells": 125, "mean_from_the_stack_with_no_layer": 0.048}, "r2SCAN": {"vacuum_step_hafnia_less_silica_eV": -1.98, "slab_gap_eV": 3.638, "highest_filled_state_shares": {"Si": 0.02, "O": 0.95, "Hf": 0.0, "Tb": 0.02, "W": 0.01}, "lowest_empty_state_shares": {"Si": 0.0, "O": 0.41, "Hf": 0.08, "Tb": 0.01, "W": 0.49}, "threshold_shift_V": 0.063, "largest_force_left_eV_per_angstrom": 0.229, "dopants": {"Tb": {"effective_coordination_number": 5.39, "oxygen_bond_angstrom": 2.276, "share_of_its_oxygens_on_Si": 0.35, "share_of_its_oxygens_on_Hf": 0.45}, "W": {"effective_coordination_number": 3.9, "oxygen_bond_angstrom": 1.789, "share_of_its_oxygens_on_Si": 0.19, "share_of_its_oxygens_on_Hf": 0.38}}, "Si_O_Si_bridges": 43, "oxygens_on_one_Si": 10, "O_O_bonds": 0}, "structure_from_the_learned_potentials": {"cell_angstrom": [10.5, 10.5, 30.0], "elements": "Si Si O O Si O Si O O O O O Si O O O Si O O O O Si O O Si O O O O O Si O O O O O O Si O O Si O O O Si O O O O O O Si O Si O O O Si O Si Si O Si Si Si Si Si O Si O Si O O O O Hf O Hf O O Hf O O Hf Hf Hf O Hf Hf O Hf O O O O O O O O Hf Hf O O O Hf Hf O Hf O O O O O Hf O O Hf Hf O O O Hf O O O O O Hf O O O Hf Hf O O O O Hf Hf Hf O O O O Tb O Tb Tb O W O O O Tb O O O O O O W O O O O O W O O W", "tags": "11101100101010010100111100111001100011101110011100100000011110100000011022212222111112112111122221212221221222112112221111211121112221221121212111111111111111111111111111", "positions_angstrom": [[8.251, 7.156, 14.186], [10.129, 4.504, 11.339], [9.339, 7.709, 10.062], [8.092, 8.083, 7.758], [0.195, 2.768, 9.068], [8.584, 7.832, 12.712], [3.524, 4.917, 7.783], [3.116, 3.634, 6.838], [1.84, 9.926, 10.567], [4.098, 6.416, 5.291], [4.1, 2.912, 11.299], [0.769, 2.7, 5.862], [1.735, 9.936, 12.191], [2.774, 8.664, 6.261], [2.64, 6.227, 7.424], [7.697, 1.413, 9.655], [5.498, 5.743, 5.923], [0.324, 4.166, 9.882], [1.29, 6.825, 5.335], [4.812, 10.078, 5.855], [2.837, 0.136, 13.196], [4.429, 4.424, 10.734], [1.233, 4.558, 16.823], [4.166, 0.114, 10.727], [6.309, 0.128, 6.049], [5.06, 5.32, 7.43], [3.623, 7.734, 14.424], [3.471, 8.04, 9.94], [3.432, 4.701, 9.394], [6.863, 2.955, 7.492], [2.055, 2.389, 6.818], [5.185, 1.997, 9.249], [0.461, 0.404, 12.48], [10.346, 6.828, 7.676], [1.585, 2.335, 8.376], [8.13, 5.674, 8.77], [10.36, 3.162, 12.342], [7.508, 0.671, 11.105], [6.131, 1.257, 11.697], [6.619, 6.899, 5.867], [10.126, 1.609, 11.804], [10.356, 1.658, 10.192], [7.027, 6.906, 10.826], [3.594, 10.123, 8.29], [2.75, 7.057, 6.03], [8.517, 4.672, 11.144], [6.003, 4.568, 10.275], [7.594, 9.555, 10.955], [6.418, 1.572, 5.29], [9.166, 7.465, 5.435], [8.612, 1.218, 12.127], [3.431, 10.082, 6.684], [10.021, 4.987, 5.925], [7.791, 7.989, 6.15], [2.642, 0.963, 6.32], [6.151, 4.342, 5.316], [6.517, 0.387, 7.634], [1.964, 7.665, 14.136], [1.816, 8.285, 12.548], [3.287, 9.604, 9.804], [4.837, 1.563, 10.784], [9.66, 3.036, 7.845], [7.381, 5.424, 10.242], [9.029, 7.041, 8.597], [10.364, 6.546, 6.065], [6.956, 3.012, 5.859], [6.589, 1.735, 8.52], [8.534, 3.008, 5.463], [9.867, 3.431, 6.27], [0.464, 5.704, 11.908], [8.142, 8.042, 11.186], [7.341, 9.453, 5.597], [5.962, 7.457, 24.704], [8.354, 9.206, 22.697], [3.155, 0.456, 24.651], [5.5, 3.891, 19.279], [5.633, 2.207, 22.893], [9.771, 0.453, 23.182], [5.962, 0.457, 24.704], [3.105, 9.207, 22.694], [0.118, 7.438, 19.364], [10.45, 0.103, 17.282], [9.509, 3.877, 21.027], [2.806, 2.213, 20.556], [0.221, 4.047, 19.394], [7.106, 9.206, 24.281], [4.258, 7.321, 20.89], [8.05, 2.206, 20.63], [4.52, 7.456, 23.177], [1.7, 4.0, 20.828], [2.872, 9.189, 20.57], [2.514, 7.369, 17.03], [2.682, 0.224, 16.272], [5.633, 5.706, 22.892], [3.104, 2.208, 22.695], [0.713, 0.453, 24.707], [3.104, 5.71, 22.695], [6.73, 2.221, 19.032], [8.403, 3.957, 24.656], [7.963, 5.737, 20.594], [1.858, 5.704, 24.282], [5.962, 3.958, 24.706], [0.383, 9.205, 22.894], [4.204, 0.449, 21.026], [7.107, 5.706, 24.282], [1.858, 2.204, 24.282], [10.34, 7.866, 17.39], [7.107, 2.205, 24.282], [0.712, 3.954, 24.71], [3.153, 3.956, 24.65], [6.889, 7.529, 20.759], [6.441, 5.716, 19.132], [8.354, 2.207, 22.698], [5.535, 7.551, 19.153], [9.357, 5.697, 19.14], [3.154, 7.457, 24.653], [9.77, 7.454, 23.182], [4.521, 3.957, 23.178], [1.482, 2.426, 14.679], [6.938, 3.938, 20.817], [4.105, 2.315, 19.028], [2.823, 5.728, 20.609], [0.382, 5.704, 22.895], [1.739, 0.43, 20.764], [1.19, 8.822, 14.918], [9.416, 7.436, 21.063], [0.382, 2.205, 22.897], [1.313, 9.161, 16.86], [4.261, 4.046, 20.992], [1.691, 7.482, 20.804], [0.714, 7.454, 24.707], [1.859, 9.203, 24.281], [9.77, 3.954, 23.183], [9.39, 9.273, 19.269], [8.403, 7.457, 24.657], [8.403, 0.455, 24.655], [6.828, 9.096, 18.735], [7.985, 9.217, 20.647], [4.522, 0.458, 23.179], [0.277, 0.454, 19.328], [5.632, 9.207, 22.891], [9.526, 0.678, 20.961], [8.354, 5.708, 22.697], [1.388, 5.76, 19.046], [2.267, 6.56, 10.92], [9.101, 3.262, 16.073], [0.18, 4.501, 14.707], [8.545, 9.342, 17.092], [7.548, 0.958, 16.803], [2.686, 5.591, 17.176], [1.524, 6.18, 14.414], [6.53, 6.917, 14.232], [8.387, 8.261, 15.327], [5.399, 0.45, 19.159], [3.827, 5.159, 15.977], [4.157, 9.099, 19.02], [5.412, 7.303, 17.001], [1.464, 9.237, 18.986], [5.652, 9.391, 15.294], [3.842, 5.351, 18.719], [2.775, 1.221, 14.759], [8.994, 5.766, 14.377], [3.874, 5.506, 11.75], [6.551, 3.762, 17.164], [1.213, 2.262, 19.102], [9.156, 2.589, 18.77], [5.263, 7.736, 15.266], [4.238, 2.08, 14.827], [6.963, 0.432, 20.782], [7.931, 2.643, 17.243]]}, "structure_after_r2SCAN": {"cell_angstrom": [10.5, 10.5, 30.0], "elements": "Si Si O O Si O Si O O O O O Si O O O Si O O O O Si O O Si O O O O O Si O O O O O O Si O O Si O O O Si O O O O O O Si O Si O O O Si O Si Si O Si Si Si Si Si O Si O Si O O O O Hf O Hf O O Hf O O Hf Hf Hf O Hf Hf O Hf O O O O O O O O Hf Hf O O O Hf Hf O Hf O O O O O Hf O O Hf Hf O O O Hf O O O O O Hf O O O Hf Hf O O O O Hf Hf Hf O O O O Tb O Tb Tb O W O O O Tb O O O O O O W O O O O O W O O W", "tags": "11101100101010010100111100111001100011101110011100100000011110100000011022212222111112112111122221212221221222112112221111211121112221221121212111111111111111111111111111", "positions_angstrom": [[8.641, 7.876, 14.21], [10.121, 4.501, 11.374], [9.374, 7.727, 10.038], [8.092, 8.083, 7.758], [0.205, 2.807, 9.07], [8.812, 8.166, 12.602], [3.524, 4.917, 7.783], [3.116, 3.634, 6.838], [1.953, 10.461, 10.458], [4.098, 6.416, 5.291], [4.13, 2.884, 11.298], [0.769, 2.7, 5.862], [2.007, 10.527, 12.07], [2.774, 8.664, 6.261], [2.64, 6.227, 7.424], [7.711, 1.464, 9.653], [5.498, 5.743, 5.923], [0.319, 4.202, 9.921], [1.29, 6.825, 5.335], [4.812, 10.078, 5.855], [3.124, 0.888, 12.93], [4.438, 4.4, 10.694], [1.743, 5.541, 16.665], [4.358, -0.011, 10.709], [6.309, 0.128, 6.049], [5.06, 5.32, 7.43], [4.058, 8.557, 14.351], [3.124, 8.118, 9.994], [3.479, 4.6, 9.363], [6.863, 2.955, 7.492], [2.055, 2.389, 6.818], [5.188, 1.973, 9.258], [0.625, 0.681, 12.554], [10.346, 6.828, 7.676], [1.585, 2.335, 8.376], [8.13, 5.674, 8.77], [10.239, 3.176, 12.345], [7.519, 0.665, 11.066], [6.181, 1.284, 11.713], [6.619, 6.899, 5.867], [10.098, 1.657, 11.793], [10.318, 1.703, 10.186], [7.089, 6.939, 10.894], [3.594, 10.123, 8.29], [2.75, 7.057, 6.03], [8.534, 4.758, 11.18], [6.028, 4.589, 10.278], [7.52, 9.565, 10.803], [6.418, 1.572, 5.29], [9.166, 7.465, 5.435], [8.666, 1.041, 12.117], [3.431, 10.082, 6.684], [10.021, 4.987, 5.925], [7.791, 7.989, 6.15], [2.642, 0.963, 6.32], [6.151, 4.342, 5.316], [6.517, 0.387, 7.634], [2.441, 8.429, 14.046], [2.247, 8.953, 12.488], [3.262, 9.679, 9.794], [4.873, 1.524, 10.794], [9.66, 3.036, 7.845], [7.388, 5.458, 10.255], [9.029, 7.041, 8.597], [10.364, 6.546, 6.065], [6.956, 3.012, 5.859], [6.589, 1.735, 8.52], [8.534, 3.008, 5.463], [9.867, 3.431, 6.27], [0.477, 5.608, 12.145], [8.185, 8.126, 11.126], [7.341, 9.453, 5.597], [6.436, 8.506, 24.564], [8.828, 10.255, 22.557], [3.629, 1.506, 24.511], [5.996, 4.946, 19.204], [6.107, 3.256, 22.753], [10.245, 1.502, 23.042], [6.436, 1.507, 24.564], [3.579, 10.257, 22.554], [0.59, 8.459, 19.219], [10.887, 1.088, 17.095], [9.995, 4.914, 20.884], [3.299, 3.23, 20.403], [0.716, 5.062, 19.258], [7.58, 10.255, 24.141], [4.73, 8.355, 20.774], [8.544, 3.249, 20.5], [4.994, 8.506, 23.037], [2.18, 5.028, 20.689], [3.356, 10.24, 20.414], [2.938, 8.317, 16.894], [3.095, 1.1, 15.953], [6.107, 6.755, 22.752], [3.578, 3.257, 22.555], [1.187, 1.503, 24.567], [3.578, 6.759, 22.555], [7.218, 3.314, 18.925], [8.877, 5.007, 24.516], [8.455, 6.772, 20.467], [2.332, 6.753, 24.142], [6.436, 5.007, 24.566], [0.857, 10.255, 22.754], [4.681, 1.506, 20.863], [7.581, 6.755, 24.142], [2.332, 3.254, 24.142], [10.761, 8.866, 17.265], [7.581, 3.255, 24.142], [1.186, 5.004, 24.57], [3.627, 5.006, 24.51], [7.372, 8.561, 20.673], [6.948, 6.747, 19.012], [8.828, 3.257, 22.558], [6.022, 8.576, 19.078], [9.853, 6.717, 19.015], [3.628, 8.506, 24.513], [10.244, 8.504, 23.042], [4.995, 5.007, 23.038], [2.026, 3.322, 14.384], [7.422, 4.985, 20.736], [4.599, 3.375, 18.882], [3.289, 6.764, 20.487], [0.856, 6.754, 22.755], [2.205, 1.452, 20.592], [1.576, 9.479, 14.851], [9.898, 8.476, 20.919], [0.856, 3.254, 22.757], [1.742, 10.146, 16.697], [4.744, 5.081, 20.874], [2.17, 8.528, 20.642], [1.188, 8.504, 24.567], [2.333, 10.253, 24.141], [10.244, 5.004, 23.043], [9.891, 10.307, 19.134], [8.877, 8.506, 24.517], [8.877, 1.504, 24.515], [7.332, 10.082, 18.619], [8.477, 10.25, 20.503], [4.996, 1.507, 23.039], [0.745, 1.484, 19.148], [6.106, 10.257, 22.751], [10.018, 1.723, 20.816], [8.828, 6.758, 22.557], [1.876, 6.771, 18.9], [2.323, 6.766, 11.501], [9.608, 3.978, 15.89], [0.61, 5.248, 14.526], [8.965, 10.294, 16.907], [7.867, 1.888, 16.81], [3.177, 6.566, 17.092], [2.059, 6.889, 13.918], [6.944, 7.569, 14.349], [8.807, 9.175, 15.125], [5.93, 1.49, 18.96], [4.334, 6.214, 15.866], [4.658, 10.132, 18.893], [5.845, 8.287, 16.984], [1.969, 10.271, 18.79], [6.156, 10.161, 15.081], [4.334, 6.37, 18.634], [3.246, 2.049, 14.413], [9.472, 6.595, 14.625], [3.945, 5.473, 11.754], [7.133, 4.775, 16.976], [1.722, 3.289, 18.944], [9.657, 3.574, 18.633], [5.686, 8.538, 15.224], [4.769, 2.788, 14.465], [7.453, 1.468, 20.614], [8.411, 3.574, 17.114]]}, "notes_on_the_results": {"known_limit": "Where our DFT code holds a lanthanide's 4f shell in the core, it uses pslibrary's PAW files with an added f projector. That projector was set by agreement with VASP, so a repeat in VASP isn't wholly independent. "}, "run_times": ["melt and quench of 2 cells with the learned potential PET-MAD, 64 runs (170 atoms): 2,822 to 5,839 s each on 4 vCPUs (AMD EPYC, Intel Xeon).", "r²SCAN relaxation in our DFT code, 128 runs (170 atoms): 163 to 1,241 s each on 16 vCPUs (AMD EPYC, Intel Xeon).", "HSE06 single point in our DFT code, 3 runs (170 atoms): 606 to 1,069 s each on 16 vCPUs (AMD EPYC, Intel Xeon)."]}